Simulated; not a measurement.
{"formula": "CoNi8Rh4", "space_group": "C2/m", "property": "magnetic ground state among collinear orders", "method": {"name": "r²SCAN", "program": "dft", "known_error": "On metals of V to Ni other than oxides and halides in our tests, it told rightly whether a magnet has a net moment or is an antiferromagnet in 82 of 96, made strong magnets' net moments 14% too large on average, and gave moments to 13 of 22 that have no magnetic order. Its competing phases and elements may have used any of our builds. Put on one zero, their energies agreed within 0.13 meV per atom in nine of ten, but about one magnetic run in fifty ended in another state."}, "notes": ["The moments are spins alone, and a site's is that within a sphere whose radius is about 0.4 of its atom's shortest bond.", "A label such as Ni1 counts that element's sites, in the structure's order.", "Moments that are too large can reverse the polarisation's sign, as they do in iron.", "r²SCAN puts the magnetic metals Cr, Fe and Co too low in energy beside many of their compounds, so one that has been made can seem unstable, most of all where that element is among its competing phases.", "In our tests r²SCAN made most magnetic metals' net moments too large, a few by over half. A weak moment can be several times too large, and even a large one may not be real."], "caution": "Some of these results are doubtful; see the notes after them.", "values": {"magnetic_order": "ferromagnetic", "kind_of_order_is_decided_in_this_method": true, "net_moment_μB_per_formula_unit": 12.17, "magnetisation_T": 0.93, "site_moments_μB": {"Co": 2.17, "Ni1": 0.94, "Ni2": 0.93, "Ni3": 0.91, "Ni4": 0.91, "Rh1": 0.81, "Rh2": 0.91}, "spin_polarisation_at_fermi_level_percent": -60, "list_of_orders": [{"order": "parallel spins", "energy_meV_per_magnetic_atom": 0}, {"order": "spins opposed in none of the Ni3–Ni3 pairs at 2.51 Å, none of the Co–Rh2 pairs at 2.51 Å, none of the Ni1–Rh1 pairs at 2.54 Å and all of the Rh1–Rh1 pairs at 2.56 Å (0.2 to 0.9 μB on Rh)", "energy_meV_per_magnetic_atom": 29}, {"order": "spins opposed in none of the Ni3–Ni3 pairs at 2.51 Å, all of the Co–Rh2 pairs at 2.51 Å, none of the Ni1–Rh1 pairs at 2.54 Å and none of the Rh1–Rh1 pairs at 2.56 Å", "energy_meV_per_magnetic_atom": 73}]}, "structure": {"cell": {"a": 8.135, "b": 3.606, "c": 10.47, "beta": 95.18}, "sites": [["Co", "2a", 0, 0, 0], ["Ni", "4i", 0.082, 0, 0.7727], ["Ni", "4i", 0.229, 0, 0.3055], ["Ni", "4i", 0.3032, 0, 0.076], ["Ni", "4i", 0.4643, 0, 0.6203], ["Rh", "4i", 0.153, 0, 0.5409], ["Rh", "4i", 0.3903, 0, 0.8486]], "relaxed_in": "r²SCAN", "starting_structure": "a calculated one from the Alexandria database"}, "ground_state": {"method": "r²SCAN", "program": "dft", "energy_above_hull_meV_per_atom": 7}, "notes_on_the_results": {"notes": ["By their coarse meshes of k-points, the list's energies can be several meV off.", "The polarisation is averaged over about 0.1 eV, and is negative since it favours the minority spin.", "This is the lowest state found from 51 collinear starts. The list's distances and energies, per Co or Ni atom, are from rougher runs with fewer k-points, on the structure relaxed from parallel spins. With the two compared states relaxed and with the full k-points, the best other state lies 28 meV per Co or Ni atom higher. The list leaves out further states, from +117 up.", "The ground state leaves out spin–orbit coupling, which is strong on Rh, and can change or remove the moments, and with them the order and any gap."]}}